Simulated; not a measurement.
{"material": "amorphous SiO₂/largely crystalline HfO₂ with an oxide layer of 50% Ag and 50% Y, at 10.9×10¹⁴ cations/cm²", "family": "thinner and thicker dipole layers between amorphous silica and largely crystalline hafnia", "design": {"dopant": "Ag", "codopant": "Y", "share": 50, "cations": 12}, "added_cations_1e14_per_cm2": {"Ag": 5.44, "Y": 5.44}, "method": "Learned potentials made this structure. NEP89 quenched the two films, and PET-MAD relaxed them, and then, with every mass set to 25 u, melted the middle of the stack at 5000 K, held it at 3200 K for 4.5 ps, cooled it to 1400 K in 9 ps and then to 100 K, and relaxed it. r²SCAN at 500 eV (PAW, Γ point, dipole correction) then relaxed it for up to 12 steps, towards 0.12 eV/Å. Atoms tagged 0 stayed where the potentials put them, and those tagged 2 moved as one body. The undoped stacks' and crystalline oxides' values were calculated beforehand in the DFT code, with the same PAW files. A threshold shift is the vacuum step of a blank, which is the same stack with a layer of HfO₂, less this stack's. The blank's layer has as many cations as this one. What HSE06 adds to the blank is taken from a blank with eight. No cell was tested for whether bonds still join the silica to the hafnia.", "check_against_measurements": "At this dose the method failed its check. With La, Al and Y, mean shifts from the blank were 0.37 V off, where predicting no shift gives 0.29, though the three came out in the measured order. From the stack with no layer, which wasn't the check's zero, they were 0.20 V off. The measured values were interpolated or scaled from other doses, and the other elements and quantities are unchecked at this one. No measured shift was compared for Ag. Measured with Y alone, in other stacks: −0.14 V for 0.1 nm of its oxide, and −0.22 V for 0.7 nm (Zheng et al., IEEE Transactions on Electron Devices, 2022).", "limits": "There is no silicon channel, gate metal or fixed charge, and the layer was put at the interface by hand. The potentials have no explicit long-range electrostatics. PET-MAD's energies favour large dipoles more than r²SCAN's do, so it probably exaggerates differences between layers. The slab's free faces can set its gap. The melt's height is fixed by an assumed volume for each oxide, which the added thickness mostly repeats.", "note": "This is one small glass. Its step scatters from glass to glass by 0.6 to 1.2 V, depending on the layer, so only the mean of many is a prediction. A state's shares are as the DFT code divides it among the atoms, and another division would give other shares.", "zero_of_the_shifts": "The blank only adds HfO₂ to HfO₂, which should shift nothing, yet its vacuum step lies 0.41 ± 0.05 V from that of the stack with no layer, for an unknown cause. So the zero of these shifts is unsure by about that much, and those from the blank were mostly more negative than the measured ones.", "threshold_shift_of_all_cells_V": {"mean": -1.019, "standard_error": 0.088, "cells": 117, "mean_from_the_stack_with_no_layer": -0.579}, "r2SCAN": {"vacuum_step_hafnia_less_silica_eV": -3.284, "slab_gap_eV": 2.049, "highest_filled_state_shares": {"O": 0.46, "Si": 0.02, "Hf": 0.0, "Y": 0.01, "Ag": 0.51}, "lowest_empty_state_shares": {"O": 0.4, "Si": 0.01, "Hf": 0.13, "Y": 0.01, "Ag": 0.45}, "threshold_shift_V": 1.006, "largest_force_left_eV_per_angstrom": 0.043, "dopants": {"Ag": {"effective_coordination_number": 3.65, "oxygen_bond_angstrom": 2.335, "share_of_its_oxygens_on_Si": 0.76, "share_of_its_oxygens_on_Hf": 0.29}, "Y": {"effective_coordination_number": 5.18, "oxygen_bond_angstrom": 2.242, "share_of_its_oxygens_on_Si": 0.64, "share_of_its_oxygens_on_Hf": 0.36}}, "Si_O_Si_bridges": 38, "oxygens_on_one_Si": 20, "O_O_bonds": 0}, "structure_from_the_learned_potentials": {"cell_angstrom": [10.5, 10.5, 30.0], "elements": "O O O Si O O Si O O Si Si Si O O Si Si O Si O Si O Si Si Si O O Si O Si O O O Si Si O O Si O O Si O O Si O O O O O O O O O O Si O Si Si O O Si O O O O O O O O Si O O O O Hf Hf O O O O O O O O Hf Hf O O Hf O O O Hf O O O O Hf Hf O O O O Hf O Hf O O O Hf O Hf Hf O O O O O Hf Hf Hf O O O Hf Hf O O Hf O Hf O O O Hf O Hf O O O O Hf O Hf O Y Ag Ag Y O O O Y O O O Y Ag O Ag O O Y O O O Ag Y Ag", "tags": "011011110011110001000010000011011101011110111101000011001110011110001010212112212221211212111111112222111222212212111221122122111222221121122211111111111111111111111111", "positions_angstrom": [[9.99, 1.163, 5.385], [7.08, 1.222, 10.842], [0.575, 5.592, 17.092], [6.334, 0.602, 7.175], [10.245, 8.497, 9.391], [8.286, 2.568, 12.666], [7.174, 2.729, 11.423], [3.185, 1.053, 11.372], [8.33, 4.993, 7.878], [7.31, 4.896, 9.142], [0.206, 1.62, 9.235], [4.472, 8.712, 9.888], [7.292, 8.91, 10.574], [0.046, 2.838, 10.271], [10.016, 8.405, 7.766], [2.273, 7.023, 6.995], [2.165, 5.665, 6.097], [6.718, 7.397, 10.97], [5.89, 4.426, 8.461], [10.462, 2.546, 6.174], [2.137, 4.033, 8.167], [7.879, 7.685, 5.952], [2.626, 2.44, 15.382], [8.198, 4.75, 6.261], [9.816, 9.944, 7.265], [5.176, 10.099, 6.623], [4.969, 8.501, 6.845], [7.59, 0.715, 6.157], [8.102, 1.411, 13.872], [7.198, 6.339, 9.837], [8.616, 7.689, 7.39], [1.788, 1.045, 15.497], [0.504, 4.068, 11.231], [10.139, 9.626, 10.625], [2.608, 6.528, 8.52], [5.882, 3.296, 12.159], [9.007, 10.452, 5.94], [9.783, 4.804, 11.979], [3.586, 4.587, 10.325], [6.694, 10.359, 10.109], [2.919, 9.123, 9.936], [3.49, 7.952, 6.401], [0.354, 4.138, 16.214], [7.314, 6.912, 12.393], [9.657, 0.488, 9.845], [7.308, 0.052, 13.513], [8.546, 9.016, 5.188], [7.69, 3.751, 10.249], [6.987, 0.029, 8.54], [0.841, 7.789, 7.044], [8.214, 6.169, 5.418], [1.482, 3.083, 5.814], [5.086, 7.606, 10.922], [6.629, 6.375, 16.004], [6.249, 7.796, 6.107], [5.566, 3.624, 7.062], [2.456, 5.118, 9.359], [3.683, 2.662, 14.151], [1.673, 0.902, 9.208], [2.477, 4.132, 6.582], [10.492, 2.224, 7.757], [9.576, 1.105, 14.462], [5.112, 10.161, 10.245], [1.06, 10.046, 11.321], [1.707, 3.806, 15.411], [5.664, 2.043, 7.375], [4.088, 3.887, 6.434], [4.992, 8.235, 8.434], [2.342, 0.078, 10.46], [6.736, 4.058, 6.014], [1.075, 5.263, 10.243], [9.41, 3.754, 5.831], [3.572, 0.578, 22.798], [8.93, 0.578, 20.563], [2.159, 5.834, 23.283], [7.89, 4.136, 19.076], [2.387, 2.354, 21.144], [8.78, 2.336, 24.762], [8.782, 9.332, 24.764], [0.069, 7.267, 19.598], [1.044, 0.585, 22.998], [6.295, 4.086, 22.998], [0.722, 9.335, 24.81], [6.752, 5.917, 18.918], [10.076, 0.584, 24.39], [8.955, 9.156, 15.842], [5.476, 4.495, 19.852], [2.16, 9.334, 23.283], [6.208, 2.695, 17.45], [8.781, 5.836, 24.765], [2.302, 0.388, 19.066], [9.004, 3.987, 20.744], [10.068, 2.214, 20.713], [6.535, 7.741, 15.209], [7.979, 5.878, 21.049], [7.318, 0.615, 19.269], [3.7, 7.708, 20.677], [6.445, 2.583, 19.324], [8.824, 7.579, 22.805], [3.53, 9.332, 24.756], [8.824, 0.58, 22.807], [0.722, 2.335, 24.811], [9.644, 7.405, 16.394], [2.324, 9.254, 21.125], [1.406, 5.828, 18.976], [6.296, 0.587, 22.997], [3.571, 4.082, 22.8], [1.043, 4.084, 22.995], [4.824, 7.584, 24.384], [0.178, 4.589, 19.906], [7.412, 9.335, 23.29], [2.158, 2.335, 23.282], [7.63, 9.318, 21.17], [5.97, 2.335, 24.811], [2.732, 5.852, 21.012], [5.45, 7.244, 19.842], [0.122, 2.867, 17.252], [4.823, 0.583, 24.383], [10.076, 4.084, 24.389], [0.961, 9.25, 19.199], [4.701, 2.059, 20.182], [1.045, 7.584, 22.997], [6.297, 7.586, 22.999], [3.7, 3.96, 20.605], [4.824, 4.084, 24.384], [5.97, 5.834, 24.812], [7.813, 7.782, 19.075], [6.383, 9.251, 19.348], [2.593, 4.143, 18.977], [7.41, 2.336, 23.289], [3.529, 2.332, 24.753], [3.531, 5.836, 24.754], [0.724, 5.833, 24.809], [10.076, 7.584, 24.389], [7.996, 6.312, 17.012], [8.966, 7.726, 20.735], [3.573, 7.58, 22.798], [5.515, 9.529, 17.639], [10.139, 9.438, 20.788], [8.821, 4.083, 22.807], [7.411, 5.835, 23.291], [5.97, 9.337, 24.811], [3.454, 0.56, 20.698], [0.596, 8.733, 17.277], [5.435, 3.228, 15.481], [0.859, 1.466, 13.02], [3.889, 0.345, 17.039], [3.705, 3.049, 11.871], [6.602, 5.08, 15.025], [4.808, 9.582, 20.563], [9.467, 6.885, 14.538], [8.158, 8.572, 13.676], [3.625, 2.504, 16.668], [9.568, 4.252, 15.292], [7.16, 2.094, 14.998], [8.458, 5.031, 13.609], [4.03, 7.866, 17.21], [2.572, 7.623, 18.981], [8.368, 2.825, 16.859], [1.584, 3.499, 12.262], [7.601, 2.396, 21.152], [1.064, 2.363, 19.15], [10.185, 0.407, 18.73], [5.56, 6.065, 17.246], [9.438, 8.988, 11.915], [6.391, 10.217, 15.7], [10.374, 0.321, 16.338], [10.087, 6.902, 11.361]]}, "structure_after_r2SCAN": {"cell_angstrom": [10.5, 10.5, 30.0], "elements": "O O O Si O O Si O O Si Si Si O O Si Si O Si O Si O Si Si Si O O Si O Si O O O Si Si O O Si O O Si O O Si O O O O O O O O O O Si O Si Si O O Si O O O O O O O O Si O O O O Hf Hf O O O O O O O O Hf Hf O O Hf O O O Hf O O O O Hf Hf O O O O Hf O Hf O O O Hf O Hf Hf O O O O O Hf Hf Hf O O O Hf Hf O O Hf O Hf O O O Hf O Hf O O O O Hf O Hf O Y Ag Ag Y O O O Y O O O Y Ag O Ag O O Y O O O Ag Y Ag", "tags": "011011110011110001000010000011011101011110111101000011001110011110001010212112212221211212111111112222111222212212111221122122111222221121122211111111111111111111111111", "positions_angstrom": [[9.99, 1.163, 5.385], [7.047, 1.254, 10.84], [0.602, 5.949, 16.989], [6.334, 0.602, 7.175], [10.239, 8.514, 9.395], [8.279, 2.696, 12.6], [7.147, 2.773, 11.387], [3.193, 1.052, 11.427], [8.33, 4.993, 7.878], [7.31, 4.896, 9.142], [0.209, 1.668, 9.242], [4.448, 8.73, 9.866], [7.256, 8.947, 10.623], [0.006, 2.89, 10.267], [10.016, 8.405, 7.766], [2.273, 7.023, 6.995], [2.165, 5.665, 6.097], [6.679, 7.417, 10.946], [5.89, 4.426, 8.461], [10.462, 2.546, 6.174], [2.137, 4.033, 8.167], [7.879, 7.685, 5.952], [2.558, 2.718, 15.314], [8.198, 4.75, 6.261], [9.816, 9.944, 7.265], [5.176, 10.099, 6.623], [4.969, 8.501, 6.845], [7.59, 0.715, 6.157], [8.063, 1.64, 13.859], [7.177, 6.344, 9.844], [8.616, 7.689, 7.39], [1.688, 1.364, 15.374], [0.484, 4.116, 11.216], [10.146, 9.662, 10.598], [2.608, 6.528, 8.52], [5.863, 3.364, 12.12], [9.007, 10.452, 5.94], [9.785, 4.896, 11.966], [3.583, 4.622, 10.315], [6.668, 10.39, 10.101], [2.902, 9.157, 9.922], [3.49, 7.952, 6.401], [0.35, 4.482, 16.13], [7.262, 6.971, 12.39], [9.666, 0.525, 9.837], [7.289, 0.267, 13.518], [8.546, 9.016, 5.188], [7.714, 3.768, 10.23], [6.987, 0.029, 8.54], [0.841, 7.789, 7.044], [8.214, 6.169, 5.418], [1.482, 3.083, 5.814], [5.049, 7.628, 10.917], [6.578, 6.642, 15.945], [6.249, 7.796, 6.107], [5.566, 3.624, 7.062], [2.445, 5.126, 9.344], [3.664, 2.904, 14.131], [1.688, 0.974, 9.252], [2.477, 4.132, 6.582], [10.492, 2.224, 7.757], [9.524, 1.386, 14.476], [5.088, 10.18, 10.222], [1.062, 10.061, 11.321], [1.705, 4.133, 15.336], [5.664, 2.043, 7.375], [4.088, 3.887, 6.434], [4.992, 8.235, 8.434], [2.35, 0.112, 10.478], [6.736, 4.058, 6.014], [1.065, 5.296, 10.223], [9.41, 3.754, 5.831], [3.731, 0.981, 22.692], [9.058, 0.972, 20.42], [2.318, 6.237, 23.177], [7.987, 4.518, 18.979], [2.496, 2.755, 21.044], [8.939, 2.739, 24.657], [8.941, 9.735, 24.658], [0.236, 7.631, 19.598], [1.203, 0.988, 22.892], [6.454, 4.489, 22.892], [0.881, 9.738, 24.704], [6.818, 6.288, 18.828], [10.235, 0.987, 24.284], [8.915, 9.411, 15.773], [5.589, 4.883, 19.815], [2.319, 9.737, 23.178], [6.156, 3.107, 17.404], [8.94, 6.239, 24.659], [2.39, 0.759, 18.988], [9.133, 4.378, 20.62], [10.192, 2.604, 20.562], [6.406, 8.003, 15.152], [8.109, 6.265, 20.974], [7.409, 1.002, 19.168], [3.805, 8.107, 20.55], [6.543, 2.968, 19.243], [8.982, 7.982, 22.7], [3.689, 9.735, 24.65], [8.983, 0.983, 22.701], [0.88, 2.738, 24.705], [9.624, 7.679, 16.288], [2.442, 9.643, 21.039], [1.508, 6.221, 18.828], [6.455, 0.99, 22.892], [3.729, 4.485, 22.694], [1.201, 4.487, 22.889], [4.982, 7.987, 24.279], [0.299, 4.98, 19.779], [7.571, 9.738, 23.185], [2.317, 2.738, 23.177], [7.757, 9.712, 21.074], [6.128, 2.738, 24.706], [2.854, 6.254, 20.932], [5.578, 7.642, 19.779], [0.117, 3.255, 17.205], [4.982, 0.986, 24.278], [10.235, 4.487, 24.283], [1.06, 9.617, 19.093], [4.799, 2.457, 20.096], [1.204, 7.987, 22.891], [6.456, 7.989, 22.894], [3.796, 4.364, 20.498], [4.982, 4.487, 24.278], [6.129, 6.237, 24.706], [7.947, 8.153, 18.965], [6.498, 9.617, 19.276], [2.713, 4.562, 18.864], [7.569, 2.739, 23.184], [3.687, 2.736, 24.648], [3.689, 6.239, 24.649], [0.882, 6.236, 24.704], [10.234, 7.987, 24.283], [7.964, 6.63, 16.923], [9.084, 8.107, 20.625], [3.731, 7.983, 22.693], [5.555, 9.808, 17.61], [10.248, 9.828, 20.683], [8.98, 4.486, 22.701], [7.57, 6.238, 23.186], [6.129, 9.74, 24.705], [3.559, 0.955, 20.587], [0.598, 9.012, 17.225], [5.383, 3.518, 15.401], [0.824, 1.451, 12.94], [4.311, 0.921, 17.125], [3.685, 3.095, 11.833], [6.558, 5.344, 14.983], [4.913, 9.978, 20.469], [9.383, 7.138, 14.463], [8.06, 8.744, 13.562], [3.499, 2.79, 16.658], [9.548, 4.588, 15.238], [7.121, 2.416, 14.926], [8.389, 5.196, 13.502], [4.064, 8.253, 16.846], [2.709, 8.015, 18.849], [8.362, 3.132, 16.758], [1.564, 3.539, 12.243], [7.741, 2.784, 21.061], [1.195, 2.746, 18.991], [10.272, 0.766, 18.626], [5.55, 6.375, 17.227], [9.424, 9.067, 11.899], [6.446, 10.432, 15.644], [10.364, 0.569, 16.261], [10.224, 6.998, 11.447]]}, "run_times": ["melt and quench of 2 cells with the learned potential PET-MAD, 64 runs (168 atoms): 2,908 to 5,626 s each on 4 vCPUs (AMD EPYC, Intel Xeon).", "r²SCAN relaxation, 120 runs (168 atoms): 112 to 866 s each on 16 vCPUs (AMD EPYC, Intel Xeon).", "HSE06 single point, 4 runs (168 atoms): 666 to 1,757 s each on 16 vCPUs (AMD EPYC, Intel Xeon)."]}